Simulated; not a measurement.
{"formula": "Ca3Mn2Cu2P4", "space_group": "P-3m1", "property": "magnetic ground state among collinear orders", "method": {"name": "r²SCAN", "program": "dft", "known_error": "On metals of V to Ni other than oxides and halides in our tests, it told rightly whether a magnet has a net moment or is an antiferromagnet in 82 of 96, made strong magnets' net moments 14% too large on average, and gave moments to 13 of 22 that have no magnetic order. Its competing phases and elements may have used any of our builds. Put on one zero, their energies agreed within 0.13 meV per atom in nine of ten, but about one magnetic run in fifty ended in another state."}, "notes": ["The moments are spins alone, and a site's is that within a sphere whose radius is about 0.4 of its atom's shortest bond.", "Plain r²SCAN's moments in the antiferromagnetic metals that we tested were about right where the measured ones are large, but 1 to 2 μB too high where those are about 2 μB or less. Plain r²SCAN also gives moments, small or large, to many metals that have no magnetic order."], "caution": "Some of these results are doubtful; see the notes after them.", "values": {"magnetic_order": "antiferromagnetic", "kind_of_order_is_decided_in_this_method": true, "net_moment_μB_per_formula_unit": 0.0, "site_moments_μB": {"Mn": [3.81, -3.81]}, "list_of_orders": [{"order": "the ground state's order (spins opposed in 2/3 of the Mn–Mn pairs at 2.89 Å, 1/3 at 4.95 Å and 2/3 at 13.23 Å)", "energy_meV_per_magnetic_atom": -425}, {"order": "spins opposed in 2/3 of the Mn–Mn pairs at 2.89 Å, none at 4.95 Å and 2/3 at 13.23 Å", "energy_meV_per_magnetic_atom": -409}, {"order": "spins opposed in all of the Mn–Mn pairs at 2.89 Å, all at 4.95 Å and all at 13.23 Å", "energy_meV_per_magnetic_atom": -396}, {"order": "spins opposed in 1/3 of the Mn–Mn pairs at 2.89 Å, all at 4.95 Å and 2/3 at 13.23 Å", "energy_meV_per_magnetic_atom": -287}, {"order": "parallel spins", "energy_meV_per_magnetic_atom": 0}]}, "structure": {"cell": {"a": 4.024, "c": 14.734}, "sites": [["Ca", "1a", 0, 0, 0], ["Ca", "2c", 0, 0, 0.2672], ["Mn", "2d", "1/3", "2/3", 0.4418], ["Cu", "2d", "1/3", "2/3", 0.8654], ["P", "2d", "1/3", "2/3", 0.1335], ["P", "2d", "1/3", "2/3", 0.6091]], "relaxed_in": "r²SCAN", "starting_structure": "a calculated one from the Alexandria database"}, "ground_state": {"method": "r²SCAN", "program": "dft", "energy_above_hull_meV_per_atom": 0}, "notes_on_the_results": {"notes": ["By their coarse meshes of k-points, the list's energies can be several meV off.", "Spins are opposed in 2/3 of the Mn–Mn pairs at 2.89 Å and in 2/3 at 4.02 Å.", "This is the lowest state found from 16 collinear starts. The list's distances and energies, per Mn, are from rougher runs with fewer k-points, on one structure close to the final one. With the two compared states relaxed and with the full k-points, this state lies 405 meV per Mn below parallel spins. The list leaves out further states, from −0.1 up.", "In its magnetic order, a distortion shifts atoms by up to 0.03 Å, which is averaged out in the structure that is given.", "The ground state's bands, in r²SCAN, touch or overlap only slightly, and that functional can close a real gap."]}}